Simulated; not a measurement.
{"formula": "ZnBeSe2", "space_group": "Cm", "property": "electric field gradients and quadrupole couplings", "method": {"name": "r²SCAN", "program": "dft", "known_error": "In our tests on 74 crystals, 83 quadrupole couplings of various elements lay typically 10% from the measured ones, and within 25% four times in five, though small ones can be far off."}, "notes": ["The gradients are for atoms at rest. Vzz is the tensor's principal value of largest size. A coupling is the size of eQVzz/h, for the isotope's tabulated quadrupole moment Q (Stone, IAEA, INDC(NDS)-0833, 2021). A site's number counts its element's sites in the structure's order.", "The remaining notes are on the crystal's structure and ground state.", "The gap in r²SCAN is typically 20 to 30% too narrow, by our tests."], "caution": "Some of these results are doubtful; see the notes after them.", "values": {"sites": {"Zn1": {"Vzz_1e21_V_per_m2": -1.77, "asymmetry": 0.27, "Vzz_axis": "at 51° to its shortest bond (to Se)", "isotope": "67Zn", "quadrupole_coupling_size_MHz": 5.21, "highest_NQR_line_MHz": 1.54}, "Zn2": {"Vzz_1e21_V_per_m2": -0.105, "asymmetry": 0.55, "Vzz_axis": "towards a neighbouring Se", "isotope": "67Zn", "quadrupole_coupling_size_MHz": 0.309, "highest_NQR_line_MHz": 0.088}, "Be1": {"Vzz_1e21_V_per_m2": 0.105, "asymmetry": 0.01, "isotope": "9Be", "quadrupole_coupling_size_MHz": 0.135, "highest_NQR_line_MHz": 0.067}, "Be2": {"Vzz_1e21_V_per_m2": -0.059, "asymmetry": 0.13, "isotope": "9Be", "quadrupole_coupling_size_MHz": 0.075, "highest_NQR_line_MHz": 0.038}, "Se1": {"Vzz_1e21_V_per_m2": -2.89, "asymmetry": 0.59}, "Se2": {"Vzz_1e21_V_per_m2": 0.8, "asymmetry": 0.06}, "Se3": {"Vzz_1e21_V_per_m2": -2.28, "asymmetry": 0.85}, "Se4": {"Vzz_1e21_V_per_m2": -2.2, "asymmetry": 0.26}}}, "structure": {"cell": {"a": 14.188, "b": 3.81, "c": 6.641, "beta": 117.47}, "sites": [["Zn", "2a", 0, 0, 0], ["Zn", "2a", 0.2423, 0, 0.9102], ["Be", "2a", 0.4933, 0, 0.4895], ["Be", "2a", 0.7495, 0, 0.4188], ["Se", "2a", 0.0499, 0, 0.6962], ["Se", "2a", 0.3108, 0, 0.3231], ["Se", "2a", 0.5685, 0, 0.2525], ["Se", "2a", 0.8082, 0, 0.7921]], "relaxed_in": "r²SCAN", "starting_structure": "a calculated one from the Alexandria database"}, "ground_state": {"method": "r²SCAN", "program": "dft", "energy_above_hull_meV_per_atom": 36, "magnetic_order": "none"}, "notes_on_the_results": {"notes": ["Where the asymmetry is near 1, Vzz's sign and axis say little."]}, "run_times": {"this_property": ["r²SCAN single point with electric field gradients (8 atoms, 240 k-points): 23 s on 4 vCPUs (AMD EPYC)."]}}